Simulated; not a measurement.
{"formula": "BiInTeS2", "space_group": "P2_1/m", "property": "self-trapping of a carrier as a small polaron", "of": {"carrier": "electron"}, "method": {"name": "r²SCAN+rVV10 supercell at one k-point, searched from several distortions in PBEsol, with the carrier's self-interaction avoided by taking its energy from an orbital of the distorted, neutral cell and its forces from a run with a twentieth of it", "program": "VASP 6.6.1, with our DFT code for the permittivities", "known_error": "In 34 cases in oxides and halides, of which only three were free holes, it agreed with measurement on whether a carrier traps itself."}, "notes": ["A starting distortion around a single atom was calculated for Bi and In, and for no other element.", "Only a few of the crystal's bonds and sites were distorted, so a trap elsewhere isn't ruled out.", "The values leave out spin–orbit coupling.", "The remaining notes are on the crystal's structure and ground state.", "With spin–orbit coupling a gap in r²SCAN+rVV10 is usually too narrow, so it needn't be nearer the real one than the gap without."], "caution": "The crystal's structure or ground state is in some doubt; see the notes after the results.", "values": {"trapping_energy_eV": 0.0}, "structure": {"cell": {"a": 6.748, "b": 5.321, "c": 7.947, "beta": 96.66}, "sites": [["Bi", "2e", 0.2416, 0.25, 0.4084], ["In", "2e", 0.1172, 0.25, 0.8619], ["Te", "2e", 0.4946, 0.25, 0.7628], ["S", "2e", 0.9015, 0.25, 0.5711], ["S", "2e", 0.9453, 0.25, 0.1215]], "relaxed_in": "r²SCAN+rVV10", "starting_structure": "a calculated one from the Alexandria database"}, "ground_state": {"method": "r²SCAN+rVV10", "program": "our DFT code", "energy_above_hull_meV_per_atom": 110, "magnetic_order": "none"}, "notes_on_the_results": {"notes": ["The supercell has 50 atoms, and its images lie 11.0 Å apart. In that cell, at one mean-value k-point, away from Γ, VASP relaxed four starting distortions with PBEsol, in which none bound the electron, and then the likeliest of them with r²SCAN+rVV10. In r²SCAN+rVV10, at that k-point, the undistorted cell's lowest empty orbital is 31% on In, 31% on Bi, 24% on S and 14% on Te, counting only what lies within spheres about the atoms, which would miss much of it if it is s-like.", "No self-trapped electron was found. From the likeliest starting structure it spread too far to count as localised in both functionals, even when the forces that it exerts on the atoms were artificially increased. So the trapping energy is given as 0. A large polaron, wider than the cell, isn't ruled out.", "The remaining notes are on the crystal's structure and ground state.", "Spin–orbit coupling narrows the gap in r²SCAN+rVV10 little, if at all. In our tests on such compounds of Pb, Bi or Po, that gap was typically 20 to 30% narrower than HSE06's, which may itself be too wide."]}, "run_times": {"this_property": ["Our DFT code, r²SCAN single point, 2 runs (10 atoms): 6 s (36 k-points) and 17 s (150 k-points) on 4 vCPUs (AMD EPYC).", "Our DFT code, r²SCAN single point with band energies (10 atoms, 36 k-points, bands at 97 k-points): 9 s on 16 vCPUs (AMD EPYC).", "Our DFT code, r²SCAN single point with band energies, 3 runs (10 atoms, 36 k-points): from 9 s (bands at 10 k-points) to 22 s (bands at 67 k-points) on 4 vCPUs (AMD EPYC), summing to 45 s.", "Our DFT code, r²SCAN DFPT Γ-point phonons, permittivity and Born charges with their ground state (10 atoms, 60 k-points, 280-point k-mesh for the density and further k-points of its own for the field's response): 98 s on 16 vCPUs (AMD EPYC).", "Our DFT code, r²SCAN DFPT Γ-point phonons with their ground state (10 atoms, 210 k-points): 56 s on 16 vCPUs (AMD EPYC)."]}}